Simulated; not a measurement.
{"material": "amorphous Al₈₆Nb₉W₅ oxide", "family": "optical oxide films and glasses", "design": {"base": "Al", "second": "W", "second_percent": 5, "third": "Nb", "third_percent": 9, "fourth": null, "fourth_percent": 0}, "nominal_atomic_percent": {"Al": 32.27, "Nb": 3.38, "O": 62.48, "W": 1.88}, "method": "One cell of this glass, which learned potentials quenched from the melt and DFT then relaxed. One cell's values scatter about the glass's. Springs kept the hot anions from pairing. So fast a quench leaves more disorder than a real glass has, and the composition may really crystallise or unmix. VASP then calculated the cells in r²SCAN+rVV10 at one k-point, without spin. A cell counts as relaxed if no force is over 0.15 eV/Å. A learned potential proposes how the ions follow a strain or a field, and directions in which it slides are pinned. That can leave one cell's modulus a fifth too high. The moduli are Voigt's averages, an upper bound. Neighbours are counted within 1.32 times the cation's usual distance to its three nearest anions, and their means are over the cations. The mean bond length averages each kind of bond's median. The formation energy is from the elements' crystals and molecules, whose runs had their own cutoff and k-meshes, with no correction. The electrons' responses are plain r²SCAN's. The spectrum is of independent electrons on a finer mesh, with the empty bands raised by HSE06's shift. Tauc's line is fitted where α is 30,000 to 200,000 per cm, and no gap is given where it ends well below the cells' lowest transitions. The index is at 633 nm, from ε∞ in a finite field, with that spectrum's dispersion.", "check_against_measurements": {"summary": "Against measurements on dense films and bulk glasses of oxides and oxynitrides, this method's mean error, and its root-mean-square error in a change, were: density 1% low and 5% (45 cases); Young's modulus 18% low and 21% (29 cases); index 1% high and 3% (34 cases); dielectric constant κ 3% low and 37% (76 cases); Tauc gap 13% low and 23% (31 cases, and 1 with no value). Over amorphous materials of all sorts, they were 1% high and 2% for 50 bond lengths, and 1% high and 13% for 53 coordination numbers. No formation energy or thermal conductivity was compared.", "properties": {"density": {"bar": "met", "least_change_taken_as_resolved": "12%"}, "Young's modulus": {"bar": "missed, with an error in a change of 21% (23% among films), against a bar of 11% and 64% for predicting no change", "least_change_taken_as_resolved": "26%"}, "refractive index": {"bar": "missed, with an error in a change of 4.1% among films, against a bar of 3.5% and 19% for predicting no change", "least_change_taken_as_resolved": "7%"}, "dielectric constant κ": {"bar": "missed, with an error in a change of 37% (45% among films), against a bar of 15% and 90% for predicting no change", "least_change_taken_as_resolved": "57%"}, "Tauc gap": {"bar": "missed, with an error in a change of 23%, against a bar of 9% and 39% for predicting no change", "least_change_taken_as_resolved": "26%"}, "mean bond length": {"bar": "missed, with an error in a change of 2.7% among films, against a bar of 2% and 22% for predicting no change", "least_change_taken_as_resolved": "4%"}, "mean coordination number": {"bar": "missed, with an error in a change of 13% (15% among films), against a bar of 10% and 69% for predicting no change", "least_change_taken_as_resolved": "17%"}}}, "atoms_in_the_cell": {"Al": 32, "Nb": 4, "O": 64, "W": 2}, "density_g_per_cm3": 3.801, "youngs_modulus_gpa": 145.127, "mean_coordination": 4.947, "mean_bond_length_angstrom": 1.843, "formation_energy_ev_per_atom": -3.102, "static_dielectric_constant": 9.768, "refractive_index": 1.791, "tauc_gap_ev": 4.629, "bulk_modulus_gpa": 100.039, "shear_modulus_gpa": 57.672, "electronic_dielectric_constant": 3.12, "hse06_gap_between_levels_at_gamma_ev": 3.943, "failures": [], "structure_from_the_learned_potential": {"cubic_cell_side_angstrom": 10.482, "positions_angstrom": {"Al": [[8.15, 4.07, 5.753], [2.188, 3.725, 8.335], [0.825, 4.196, 5.828], [3.738, 0.91, 3.187], [6.078, 6.615, 1.441], [2.498, 2.188, 0.501], [8.191, 1.447, 4.501], [2.911, 1.779, 6.071], [10.226, 1.398, 6.173], [2.995, 9.45, 7.167], [5.961, 9.939, 1.149], [6.836, 4.172, 9.825], [1.85, 5.044, 0.413], [8.595, 9.026, 0.607], [4.164, 6.164, 9.368], [9.214, 5.549, 3.694], [1.929, 5.651, 3.62], [9.61, 5.201, 8.279], [8.938, 1.05, 1.603], [6.47, 5.634, 7.179], [0.34, 0.101, 3.323], [5.611, 1.686, 9.833], [9.002, 5.417, 0.685], [0.376, 3.351, 2.39], [3.534, 3.51, 3.409], [2.393, 9.394, 4.534], [7.031, 7.866, 3.494], [3.457, 10.36, 10.092], [5.199, 2.838, 7.115], [5.769, 5.068, 4.263], [6.214, 2.373, 2.269], [10.278, 7.997, 2.903]], "Nb": [[0.418, 7.552, 9.95], [5.705, 10.243, 5.663], [3.483, 6.44, 5.939], [0.465, 0.708, 9.455]], "O": [[9.465, 4.499, 2.18], [7.152, 5.458, 0.762], [5.441, 10.351, 9.908], [3.416, 6.159, 7.689], [9.3, 7.326, 0.801], [6.896, 10.141, 7.334], [3.021, 4.61, 9.658], [7.554, 8.614, 9.676], [0.367, 6.366, 3.327], [1.781, 5.649, 5.481], [2.34, 7.067, 10.084], [2.44, 9.713, 8.781], [1.237, 8.146, 1.49], [7.577, 4.913, 4.297], [10.283, 0.634, 7.723], [1.316, 3.451, 0.913], [7.867, 1.911, 2.811], [8.723, 2.412, 5.915], [8.224, 5.114, 7.169], [3.39, 3.332, 7.099], [3.877, 1.679, 9.976], [9.697, 0.525, 4.712], [2.483, 5.74, 1.888], [5.398, 3.651, 3.159], [6.961, 7.365, 7.403], [4.207, 10.0, 4.419], [6.182, 3.981, 6.174], [9.642, 1.463, 10.47], [2.225, 0.097, 6.057], [6.759, 9.014, 4.715], [1.611, 3.879, 3.576], [4.926, 7.824, 9.155], [2.678, 8.16, 5.906], [3.369, 2.362, 2.042], [9.599, 9.704, 2.155], [8.642, 4.497, 9.619], [0.688, 8.947, 4.094], [2.128, 0.185, 3.245], [6.194, 2.743, 8.582], [5.743, 5.28, 8.823], [0.254, 5.612, 10.48], [1.555, 2.279, 9.112], [3.07, 7.728, 3.324], [3.916, 9.199, 1.041], [1.158, 2.455, 5.957], [7.628, 0.074, 0.878], [5.344, 0.749, 2.234], [5.925, 6.523, 3.185], [10.14, 6.933, 8.41], [9.809, 4.578, 5.08], [0.649, 4.445, 7.651], [4.58, 1.221, 6.748], [10.394, 1.679, 2.512], [6.663, 8.358, 1.726], [8.658, 7.284, 3.432], [1.893, 0.49, 0.416], [4.715, 9.114, 7.062], [3.77, 5.172, 4.207], [4.492, 6.562, 0.729], [3.612, 2.154, 4.509], [6.534, 1.258, 4.957], [10.152, 9.325, 9.988], [6.38, 2.794, 0.54], [5.396, 6.244, 5.776]], "W": [[2.994, 7.652, 1.539], [6.326, 8.701, 8.365]]}}, "structure_relaxed_by_dft": {"cubic_cell_side_angstrom": 10.469, "positions_angstrom": {"Al": [[8.133, 4.067, 5.736], [2.184, 3.721, 8.315], [0.831, 4.197, 5.796], [3.733, 0.9, 3.182], [6.08, 6.6, 1.44], [2.496, 2.195, 0.485], [8.177, 1.449, 4.498], [2.906, 1.778, 6.063], [10.218, 1.394, 6.167], [2.972, 9.435, 7.169], [5.955, 9.922, 1.148], [6.842, 4.164, 9.81], [1.856, 5.038, 0.416], [8.587, 9.014, 0.605], [4.166, 6.148, 9.364], [9.199, 5.538, 3.679], [1.93, 5.658, 3.616], [9.599, 5.199, 8.239], [8.93, 1.05, 1.604], [6.461, 5.642, 7.171], [0.341, 0.093, 3.324], [5.614, 1.675, 9.801], [9.0, 5.414, 0.678], [0.375, 3.343, 2.39], [3.523, 3.504, 3.4], [2.39, 9.371, 4.534], [7.014, 7.858, 3.496], [3.446, 10.339, 10.087], [5.194, 2.846, 7.096], [5.757, 5.057, 4.258], [6.206, 2.371, 2.261], [10.257, 7.987, 2.903]], "Nb": [[0.425, 7.547, 9.926], [5.709, 10.246, 5.671], [3.48, 6.43, 5.936], [0.45, 0.708, 9.452]], "O": [[9.453, 4.485, 2.169], [7.154, 5.446, 0.757], [5.444, 10.322, 9.882], [3.416, 6.148, 7.687], [9.288, 7.317, 0.782], [6.891, 10.138, 7.318], [3.023, 4.592, 9.648], [7.541, 8.608, 9.674], [0.364, 6.353, 3.299], [1.769, 5.663, 5.471], [2.362, 7.034, 10.093], [2.41, 9.667, 8.792], [1.243, 8.145, 1.479], [7.565, 4.902, 4.277], [10.272, 0.641, 7.719], [1.309, 3.451, 0.913], [7.855, 1.906, 2.807], [8.712, 2.411, 5.917], [8.207, 5.12, 7.146], [3.39, 3.343, 7.081], [3.881, 1.663, 9.964], [9.685, 0.524, 4.709], [2.502, 5.716, 1.897], [5.387, 3.647, 3.145], [6.939, 7.37, 7.401], [4.196, 9.978, 4.424], [6.17, 3.988, 6.15], [9.624, 1.487, 10.464], [2.21, 0.102, 6.056], [6.757, 9.021, 4.704], [1.603, 3.881, 3.584], [4.907, 7.806, 9.15], [2.674, 8.153, 5.914], [3.353, 2.356, 2.037], [9.588, 9.683, 2.157], [8.649, 4.499, 9.593], [0.685, 8.927, 4.094], [2.128, 0.167, 3.234], [6.2, 2.738, 8.556], [5.742, 5.268, 8.814], [0.267, 5.629, 0.015], [1.564, 2.277, 9.107], [3.056, 7.687, 3.337], [3.918, 9.187, 1.057], [1.159, 2.457, 5.953], [7.623, 0.073, 0.88], [5.339, 0.746, 2.233], [5.906, 6.515, 3.181], [10.141, 6.926, 8.387], [9.793, 4.577, 5.069], [0.653, 4.443, 7.628], [4.568, 1.23, 6.741], [10.384, 1.671, 2.516], [6.652, 8.344, 1.724], [8.64, 7.268, 3.42], [1.883, 0.493, 0.42], [4.701, 9.131, 7.081], [3.769, 5.149, 4.228], [4.496, 6.534, 0.732], [3.601, 2.146, 4.499], [6.516, 1.286, 4.955], [10.131, 9.317, 9.988], [6.375, 2.786, 0.531], [5.394, 6.251, 5.766]], "W": [[2.996, 7.627, 1.535], [6.3, 8.704, 8.373]]}}, "run_times": ["melt and quench on the learned potential PET-MAD-S 1.6 (with VASP's single points, to correct its pressure), 6 runs (101 to 102 atoms): 5,245 to 10,788 s each on 4 vCPUs (AMD EPYC).", "r²SCAN+rVV10 relaxation in VASP, 6 runs (101 to 102 atoms): 240 to 647 s each on 16 vCPUs (AMD EPYC).", "r²SCAN response to a field in VASP, 4 runs (101 to 102 atoms): 1,058 to 2,208 s each on 16 vCPUs (AMD EPYC).", "r²SCAN+rVV10 force constants in VASP, 4 runs (101 to 102 atoms): 423 to 700 s each on 16 vCPUs (AMD EPYC, Intel Xeon).", "r²SCAN+rVV10 elastic constants in VASP, 6 runs (101 to 102 atoms): 622 to 1,693 s each on 16 vCPUs (AMD EPYC, Intel Xeon).", "HSE06 levels in VASP, 4 runs (101 to 102 atoms): 159 to 303 s each on 16 vCPUs (AMD EPYC, Intel Xeon).", "r²SCAN optical spectrum in VASP, 4 runs (101 to 102 atoms): 570 to 771 s each on 16 vCPUs (AMD EPYC)."]}